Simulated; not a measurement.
{"formula": "Ba4Hf3O10", "space_group": "I4/mmm", "property": "lattice thermal conductivity", "of": {"temperature_K": 600}, "method": {"name": "the phonons' Boltzmann equation with three-phonon, four-phonon and isotope scattering, and wave-like tunnelling between branches, on forces from r²SCAN", "program": "The DFT code, phono3py 4.13 and FourPhonon 1.3, with our own scripts for the force constants", "known_error": "In our test of r²SCAN near 300 K on 7 crystals with such strongly damped phonons, it was typically a factor of 1.4 from the measured value, and mostly too low."}, "notes": ["The crystal is taken as perfectly ordered, and any mixing of its elements on one kind of site, as in a solid solution, would usually lower the conductivity, and greatly if their masses differ widely.", "The conductivity is a mean over directions, for the perfect lattice as it is at 0 K, whether or not that survives to this temperature.", "The force constants were fitted to the forces in 68 randomly displaced supercells, with Born charges found by perturbation theory with r²SCAN.", "The strongest bonds set the cubic forces' share, which says little of a loosely held atom.", "The carriers' medians are weighted by the heat that each mode carries, and that of the free path needn't be the product of the other two. These medians follow whichever modes still carry the heat, so more scattering can raise them.", "Branches are counted from the lowest at each wavevector.", "The phonons' mesh has 486 wavevectors, and a listed mode's share of the heat is that of all its equivalent wavevectors together. The modes nearest Γ also stand for the longer waves that the mesh misses, so their shares, and those of the lowest frequencies, depend on the mesh. The four-phonon rates are sampled at random, so the lifetime and share of a mode that is scattered mostly that way can be far off.", "Tunnelling between branches is in the conductivity, and is left out of the shares of the heat and of the medians.", "The grains' walls are taken to scatter every phonon. The values by axis within one grain have the bulk crystal's tunnelling.", "An element's sites are numbered in the order in which the structure lists them.", "Wavevectors q are in the reciprocal axes of the conventional cell.", "The values leave out spin–orbit coupling.", "The remaining notes are on the crystal's structure and ground state.", "The gap in r²SCAN is typically 20 to 30% too narrow, by our tests."], "caution": "Some of these results are doubtful; see the notes after them.", "values": {"conductivity_W_per_m_K": 2.4, "conductivity_by_axis_W_per_m_K": {"a": 2.8, "b": 2.8, "c": 1.7}, "isotopically_pure_conductivity_W_per_m_K": 2.4, "conductivity_in_100_nm_grains_W_per_m_K": 2.1, "conductivity_by_axis_within_one_100_nm_grain_W_per_m_K": {"a": 2.5, "b": 2.5, "c": 1.4}, "frequency_below_which_heat_is_carried_in_100_nm_grains_cm-1": {"50%": 94, "90%": 324}, "percent_of_heat_by_the_lowest_three_branches_in_100_nm_grains": 38, "lattice_thermal_diffusivity_mm2_per_s": 0.96, "isochoric_heat_capacity_MJ_per_m3_K": 2.55, "heat_carriers": {"median_free_path_nm": 5.9, "median_speed_km_per_s": 2.8, "median_lifetime_ps": 2.6, "percent_of_heat_capacity_that_carries_half_the_heat": 1.4}, "frequency_below_which_heat_is_carried_cm-1": {"50%": 69, "90%": 317}, "percent_of_heat_by_frequency_cm-1": {"0 to 50": 30, "50 to 100": 30, "100 to 150": 12, "150 to 200": 4, "200 to 250": 5, "250 to 300": 7, "300 to 350": 7, "350 to 400": 1, "over 400": 5}, "percent_of_heat_by_branch": {"1": 18, "2": 14, "3": 16, "4": 3, "5": 3, "6": 2, "7 to 51": 45}, "modes_that_carry_the_most_heat": [{"branch": 3, "at": "q = (1/9, 0, 1/3)", "equivalent_wavevectors": 8, "frequency_cm-1": 54, "speed_km_per_s": 5.1, "lifetime_ps": 7.7, "percent_of_heat": 5.9}, {"branch": 3, "at": "q = (1/9, 0, 0)", "equivalent_wavevectors": 4, "frequency_cm-1": 52, "speed_km_per_s": 5.3, "lifetime_ps": 7.9, "percent_of_heat": 3.7}, {"branch": 2, "at": "q = (1/9, 0, 1/3)", "equivalent_wavevectors": 8, "frequency_cm-1": 30, "speed_km_per_s": 2.9, "lifetime_ps": 14, "percent_of_heat": 3.5}, {"branch": 1, "at": "q = (1/9, 0, 0)", "equivalent_wavevectors": 4, "frequency_cm-1": 26, "speed_km_per_s": 3.0, "lifetime_ps": 22, "percent_of_heat": 3.2}, {"branch": 1, "at": "q = (1/9, 0, 1/3)", "equivalent_wavevectors": 8, "frequency_cm-1": 29, "speed_km_per_s": 2.9, "lifetime_ps": 12, "percent_of_heat": 3.0}, {"branch": 3, "at": "q = (0, 0, 1/3)", "equivalent_wavevectors": 2, "frequency_cm-1": 21, "speed_km_per_s": 5.5, "lifetime_ps": 42, "percent_of_heat": 3.0}, {"branch": 2, "at": "q = (1/9, 0, 0)", "equivalent_wavevectors": 4, "frequency_cm-1": 28, "speed_km_per_s": 3.0, "lifetime_ps": 16, "percent_of_heat": 2.3}, {"branch": 1, "at": "q = (1/9, 0, 2/3)", "equivalent_wavevectors": 8, "frequency_cm-1": 34, "speed_km_per_s": 2.8, "lifetime_ps": 12, "percent_of_heat": 1.9}], "heat_capacity_weighted_anharmonic_linewidth_percent_of_frequency": 6.1, "cubic_forces_at_classical_thermal_displacements_percent_of_harmonic": 21, "four_phonon_percent_of_heat_carrying_phonons_scattering": 21, "tunnelling_percent_of_conductivity": 26}, "structure": {"cell": {"a": 4.175, "c": 30.163}, "sites": [["Ba", "4e", 0, 0, 0.2963], ["Ba", "4e", 0, 0, 0.4312], ["Hf", "2a", 0, 0, 0], ["Hf", "4e", 0, 0, 0.1394], ["O", "4c", 0, 0.5, 0], ["O", "4e", 0, 0, 0.0693], ["O", "4e", 0, 0, 0.2082], ["O", "8g", 0, 0.5, 0.1386]], "relaxed_in": "r²SCAN", "starting_structure": "a calculated one from the Alexandria database"}, "ground_state": {"method": "r²SCAN", "program": "dft", "energy_above_hull_meV_per_atom": 0, "magnetic_order": "none"}, "notes_on_the_results": {"notes": ["The conductivity would be 26% higher without four-phonon scattering, and 1% lower in the relaxation-time approximation.", "Our own correction for the longest sound waves, which phono3py's mesh samples poorly, gives 6% of the conductivity.", "Tunnelling isn't calculated again for the mean values without four-phonon scattering, with one isotope of each element and in grains, but is held at 0.64 W/(m K).", "By the fitted force constants, the lowest optical mode at Γ is 52 cm⁻¹, moving the atoms mostly perpendicular to c, with 48% of its kinetic energy on Ba (30% on Ba1 and 17% on Ba2) and 44% on Hf (44% on Hf2); and the lowest mode of the waves that double the cell, at the zone-boundary point q = (0, 0, 1), is 26 cm⁻¹, moving the atoms mostly perpendicular to c, with 47% of its kinetic energy on Hf (26% on Hf2 and 21% on Hf1), 41% on Ba (32% on Ba2) and 12% on O. Under 40 cm⁻¹ the fit can be off by tens of cm⁻¹, and can hide a weak instability.", "At 600 K its phonons are strongly damped. Heat then also shifts their frequencies, which is left out, and can change the value by a third or more.", "A separate calculation of its harmonic spectrum, by frozen waves, found no imaginary mode at its own wavevectors."]}, "run_times": {"this_property": ["Drawing of randomly displaced supercells: 1 s on 4 vCPUs (Intel Xeon).", "r²SCAN single point, 42 runs: from 9 s (68 atoms, 4 k-points) to 29 s (85 atoms, 3 k-points) on 16 vCPUs, summing to 11 min.", "r²SCAN single point, 30 runs: from 21 s (51 atoms, 3 k-points) to 69 s (51 atoms, 6 k-points) on 4 vCPUs, summing to 16 min.", "r²SCAN DFPT permittivity and Born charges with their ground state (17 atoms, 49 k-points, further k-points of its own for the field's response): 30 s on 16 vCPUs (Intel Xeon).", "phono3py and FourPhonon, phonon Boltzmann transport with three-phonon scattering and randomly sampled four-phonon processes, after a fit of force constants to given forces (17 atoms, 486 three-phonon q-points): 5.4 min on 16 vCPUs (AMD EPYC).", "Together these used 5.5 vCPU-hours."]}}